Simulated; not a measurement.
{"formula": "Mn3IrGe", "space_group": "P2_13", "property": "dilute substitutional solute", "of": {"solute": "Zn"}, "method": {"name": "r²SCAN supercell, relaxed in a fixed cell and corrected for its strain", "program": "dft", "known_error": "In pure non-magnetic metals, plain r²SCAN missed 22 measured heats of solution by 0.13 eV on average and up to 0.5, 32 changes of volume by 0.6 Å³ and up to 3.8, with transition metals' the worst, and 18 bindings with a vacancy by 0.07 eV and up to 0.2, and all three heats at saturation were 0.3 to 0.7 eV too high; no compound was checked; no magnet was checked in this functional."}, "notes": ["One atom of Zn took the place of one of Mn or Ge or Ir in a ferrimagnetic supercell of 60 atoms that repeats every 9.3 Å, and the atoms were relaxed in the fixed cell. Each of five unlike sites was calculated.", "The values leave out spin–orbit coupling.", "The remaining notes are on the crystal's structure and ground state.", "A non-collinear magnetic order, of which none was calculated, may be lower.", "r²SCAN can give a metal moments that are too large, or that the real one lacks, and can choose the wrong order.", "r²SCAN's large moments on Mn made several metals' volumes over 5% too large in our tests."], "caution": "The crystal's structure or ground state is in some doubt; see the notes after the results.", "values": {"replaces": "Mn", "heat_of_solution_from_its_element_eV": 0.0, "chemical_potential_of_the_replaced_atom_for_that_heat_from_its_element_eV": -0.2, "heat_of_solution_at_saturation_eV": 0.1, "change_of_volume_Å3_per_solute_atom": 0.4}, "structure": {"cell": {"a": 6.638}, "sites": [["Mn", "12b", 0.0472, 0.1314, 0.7937], ["Ir", "4a", 0.5642, 0.5642, 0.5642], ["Ge", "4a", 0.1891, 0.1891, 0.1891]], "relaxed_in": "r²SCAN", "starting_structure": "a calculated one from the Materials Project"}, "ground_state": {"method": "r²SCAN", "program": "dft", "energy_above_hull_meV_per_atom": 0, "magnetic_order": "ferrimagnetic", "kind_of_order_is_decided_in_this_method": false}, "notes_on_the_results": {"notes": ["Its heat of solution on Mn is 0.00 eV, counted from hcp Zn (space group P6_3/mmc). That is for the growth of the host that favours the solute most, with a chemical potential, counted from the element at 0 K, of −0.20 eV for Mn, in equilibrium with solid MnIrGe (structure by analogy). The heat would be 0.03 eV on Ge, 0.16 eV on Mn, 0.17 eV on Mn and 0.99 eV on Ir, in the growth that favours each. So those differences needn't be site preferences. The Zn prefers the site of Mn to that of Ge by 0.07 eV where the host is grown poorest in Mn, and the site of Mn to that of Ge by 0.02 eV where it is poorest in Ge or Ir. At saturation the heat on Mn is 0.10 eV, with chemical potentials, counted from the elements at 0 K, of −0.11 eV for Zn and −0.20 eV for Mn, in equilibrium with solid Mn₅Ge₃ from the Materials Project, solid MnIrGe (structure by analogy) and solid Ir₂Zn₁₁ from the Materials Project. That heat depends on how stable solid MnIrGe really is, for which only a predicted structure was used. The higher the heat at saturation, the less dissolves.", "With the Zn on Mn, relaxing moves the nearest atoms: 3 Ir by under 0.01 Å on average; 6 Mn by 0.01 Å inwards on average; 3 Ge by 0.01 Å outwards on average. The Zn ends 0.04 Å off the site, and as nearest neighbours has 3 Ir at 2.66 to 2.81 Å, 6 Mn at 2.70 to 2.89 Å and 3 Ge at 2.74 to 2.91 Å. By the cell's stress and the host's bulk modulus, each atom of Zn would swell the crystal by 0.4 Å³, or 2% of a mean atom's volume. The Zn has next to no moment. It changes the crystal's net moment by +4.34 μB.", "On Ge the Zn would change the volume by +0.6 Å³, and has 3 Ir at 2.54 Å and 9 Mn at 2.66 to 2.81 Å. On Mn it would change the volume by +0.1 Å³, and has 3 Ir at 2.67 to 2.87 Å, 3 Ge at 2.70 to 2.88 Å and 6 Mn at 2.74 to 2.87 Å. On Mn it would change the volume by +0.0 Å³, and has 6 Mn at 2.62 to 2.86 Å, 3 Ge at 2.66 to 2.91 Å and 3 Ir at 2.74 to 2.82 Å. On Ir it would change the volume by +0.4 Å³, and has 3 Ge at 2.50 to 2.57 Å and 9 Mn at 2.64 to 2.90 Å.", "No site between the atoms was calculated. Each cell was relaxed again after the Zn had been pushed 0.3 Å off its place, so that no symmetry could hold it. That gained no more than 0.02 eV. A lower form may still have been missed. Zero-point motion and the entropy of vibrations are left out.", "The remaining notes are on the crystal's structure and ground state.", "The magnetic order is undecided, since the lowest states are too close to rank with confidence.", "In its magnetic order, a distortion strains the crystal by up to 1.6% and shifts atoms by up to 0.07 Å, which is averaged out in the structure that is given."]}, "run_times": {"this_property": ["Choice of a supercell: 2 s on 16 vCPUs (AMD EPYC).", "r²SCAN single point, 8 runs (spin-polarised): from 3.7 min (20 atoms, 504 k-points) to 15 min (60 atoms, 168 k-points) on 16 vCPUs, summing to 80 min.", "r²SCAN relaxation in a fixed cell, 15 runs (60 atoms, 3×3×3 k-mesh, spin-polarised): from 2.3 min (4 steps) to 8.9 min (6 steps) on 16 vCPUs, summing to 69 min.", "Together these used 40 vCPU-hours.", "Its runs, timed or not, include those on the perfect crystal, but not any shared ones behind its elements' energies and its competing phases."]}}